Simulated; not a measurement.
{"formula": "Na2Ag2CaCl6", "space_group": "C2/m", "property": "Bader charges", "method": {"name": "r²SCAN+rVV10, with Bader's analysis of the density", "program": "our DFT code", "known_error": "In our tests on over 100 crystals, our DFT code's and VASP's mean charges of an element differed by 0.01 e in the median, and by about 0.3 e at most, in perchlorates, where our DFT code's match a calculation with all the electrons."}, "notes": ["A Bader charge is not an oxidation state: in a salt it's usually smaller, and in an alloy it also counts how the atoms share the space.", "Our own script averages the atoms' charges, and gives any maximum of the density on a bond between two like atoms of a non-metal or metalloid to those atoms.", "The remaining notes are on the crystal's structure and ground state.", "r²SCAN+rVV10 puts Cu's and Ag's filled d levels too high, so such a compound's gap is typically 1 to 2 eV too narrow, and can close."], "caution": "The crystal's structure or ground state is in some doubt; see the notes after the results.", "structure": {"cell": {"a": 6.922, "b": 11.901, "c": 6.59, "beta": 110.21}, "sites": [["Na", "4g", 0, 0.3365, 0], ["Ag", "4h", 0, 0.1699, 0.5], ["Ca", "2a", 0, 0, 0], ["Cl", "4i", 0.242, 0, 0.7533], ["Cl", "8j", 0.2402, 0.1676, 0.246]], "relaxed_in": "r²SCAN+rVV10", "starting_structure": "a calculated one from the Alexandria database"}, "values": {"mean_charges_e": {"Na": 0.88, "Ag": 0.62, "Ca": 1.59, "Cl": -0.76}, "mean_basin_volumes_Å3": {"Na": 8.9, "Ag": 19.4, "Ca": 12.9, "Cl": 30.6}}, "ground_state": {"method": "r²SCAN+rVV10", "program": "our DFT code", "energy_above_hull_meV_per_atom": 29, "magnetic_order": "none"}, "notes_on_the_results": {"notes": ["The remaining notes are on the crystal's structure and ground state.", "The crystal's relaxation moved far from the starting structure."]}, "run_times": {"this_property": ["Our DFT code, r²SCAN+rVV10 single point with Bader charges (11 atoms, 180 k-points): 14 s on 16 vCPUs (Intel Xeon)."]}}